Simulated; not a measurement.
{"material": "amorphous SiO₂/largely crystalline HfO₂ with an oxide layer of 50% Ge and 50% Rb, at 3.6×10¹⁴ cations/cm²", "family": "thinner and thicker dipole layers between amorphous silica and largely crystalline hafnia", "design": {"dopant": "Rb", "codopant": "Ge", "share": 50, "cations": 4}, "added_cations_1e14_per_cm2": {"Ge": 1.81, "Rb": 1.81}, "method": "Learned potentials made this structure. NEP89 quenched the two films, and PET-MAD relaxed them, and then, with every mass set to 25 u, melted the middle of the stack at 5000 K, held it at 3200 K for 4.5 ps, cooled it to 1400 K in 9 ps and then to 100 K, and relaxed it. r²SCAN at 500 eV (PAW, Γ point, dipole correction) then relaxed it for up to 12 steps, towards 0.12 eV/Å. Atoms tagged 0 stayed where the potentials put them, and those tagged 2 moved as one body. The undoped stacks' and crystalline oxides' values were calculated beforehand in the DFT code, with the same PAW files. A threshold shift is the vacuum step of a blank, which is the same stack with a layer of HfO₂, less this stack's. The blank's layer has as many cations as this one. What HSE06 adds to the blank is taken from a blank with eight. No cell was tested for whether bonds still join the silica to the hafnia.", "check_against_measurements": "At this dose the method failed its check. With La, Al and Y, mean shifts from the blank were 0.165 V off, where predicting no shift gives 0.166, though the three came out in the measured order. From the stack with no layer, which wasn't the check's zero, they were 0.05 V off. The measured values were interpolated or scaled from other doses, and the other elements and quantities are unchecked at this one. No measured shift was compared for Ge. No measured shift was compared for Rb.", "limits": "There is no silicon channel, gate metal or fixed charge, and the layer was put at the interface by hand. The potentials have no explicit long-range electrostatics. PET-MAD's energies favour large dipoles more than r²SCAN's do, so it probably exaggerates differences between layers. The slab's free faces can set its gap. The melt's height is fixed by an assumed volume for each oxide, which the added thickness mostly repeats.", "note": "This is one small glass. Its step scatters from glass to glass by 0.6 to 1.2 V, depending on the layer, so only the mean of many is a prediction. A state's shares are as the DFT code divides it among the atoms, and another division would give other shares.", "zero_of_the_shifts": "The blank only adds HfO₂ to HfO₂, which should shift nothing, yet its vacuum step lies 0.21 ± 0.05 V from that of the stack with no layer, for an unknown cause. So the zero of these shifts is unsure by about that much, and those from the blank were mostly more negative than the measured ones.", "threshold_shift_of_all_cells_V": {"mean": -0.811, "standard_error": 0.086, "cells": 125, "mean_from_the_stack_with_no_layer": -0.596}, "r2SCAN": {"vacuum_step_hafnia_less_silica_eV": -0.68, "slab_gap_eV": 2.536, "highest_filled_state_shares": {"Si": 0.0, "O": 0.95, "Hf": 0.05, "Ge": 0.0, "Rb": 0.0}, "lowest_empty_state_shares": {"Si": 0.04, "O": 0.55, "Hf": 0.03, "Ge": 0.37, "Rb": 0.01}, "threshold_shift_V": -1.484, "largest_force_left_eV_per_angstrom": 0.505, "dopants": {"Ge": {"effective_coordination_number": 3.64, "oxygen_bond_angstrom": 1.765, "share_of_its_oxygens_on_Si": 0.43, "share_of_its_oxygens_on_Hf": 0.57}, "Rb": {"effective_coordination_number": 6.97, "oxygen_bond_angstrom": 2.985, "share_of_its_oxygens_on_Si": 0.57, "share_of_its_oxygens_on_Hf": 0.5}}, "Si_O_Si_bridges": 47, "oxygens_on_one_Si": 3, "O_O_bonds": 0}, "structure_from_the_learned_potentials": {"cell_angstrom": [10.5, 10.5, 28.0], "elements": "Si Si O O Si O Si O O O O O Si O O O Si O O O O Si O O Si O O O O O Si O O O O O O Si O O Si O O O Si O O O O O O Si O Si O O O Si O Si Si O Si Si Si Si Si O Si O Si O O O O Hf O Hf O O Hf O O Hf Hf Hf O Hf Hf O Hf O O O O O O O O Hf Hf O O O Hf Hf O Hf O O O O O Hf O O Hf Hf O O O Hf O O O O O Hf O O O Hf Hf O O O O Hf Hf Hf O O O O O Ge Rb O Rb Ge O O O", "tags": "111011001010100101001111001110011000111011100111001000000111101000000110222122221111121121111222212122212212221121122211112111211122212211212121111111111", "positions_angstrom": [[10.409, 7.168, 13.29], [10.197, 4.515, 11.602], [9.223, 7.716, 10.161], [8.092, 8.083, 7.849], [0.195, 2.825, 9.188], [8.889, 7.52, 12.774], [3.524, 4.917, 7.874], [3.116, 3.634, 6.93], [2.214, 9.4, 10.802], [4.098, 6.416, 5.382], [4.395, 3.389, 11.523], [0.769, 2.7, 5.953], [1.753, 9.622, 12.375], [2.774, 8.664, 6.352], [2.64, 6.227, 7.515], [7.456, 0.729, 9.708], [5.498, 5.743, 6.014], [0.311, 4.212, 10.086], [1.29, 6.825, 5.426], [4.812, 10.078, 5.946], [4.634, 8.63, 10.246], [4.597, 4.816, 10.697], [0.31, 5.723, 12.525], [3.841, 0.72, 10.877], [6.309, 0.128, 6.14], [5.06, 5.32, 7.521], [6.782, 7.292, 11.168], [5.262, 8.547, 12.786], [3.517, 4.728, 9.48], [6.863, 2.955, 7.584], [2.055, 2.389, 6.909], [5.2, 2.144, 9.352], [2.926, 9.656, 13.501], [10.346, 6.828, 7.768], [1.585, 2.335, 8.467], [8.13, 5.674, 8.862], [0.831, 0.49, 12.457], [7.554, 0.67, 11.289], [6.153, 1.358, 11.839], [6.619, 6.899, 5.958], [10.305, 1.598, 11.85], [10.438, 1.622, 10.23], [7.745, 3.03, 9.79], [3.594, 10.123, 8.381], [2.75, 7.057, 6.121], [6.115, 4.94, 10.27], [8.621, 4.889, 11.373], [7.803, 9.593, 11.611], [6.418, 1.572, 5.381], [9.166, 7.465, 5.526], [8.754, 1.315, 12.181], [3.431, 10.082, 6.775], [10.021, 4.987, 6.016], [7.791, 7.989, 6.241], [2.642, 0.963, 6.411], [6.151, 4.342, 5.407], [6.517, 0.387, 7.725], [5.222, 7.685, 11.44], [0.859, 8.314, 12.674], [3.57, 9.854, 10.015], [4.916, 1.928, 10.933], [9.66, 3.036, 7.936], [7.672, 4.577, 10.013], [9.029, 7.041, 8.688], [10.364, 6.546, 6.156], [6.956, 3.012, 5.95], [6.589, 1.735, 8.611], [8.534, 3.008, 5.554], [9.867, 3.431, 6.362], [0.063, 3.124, 12.411], [8.198, 8.062, 11.398], [7.341, 9.453, 5.688], [5.892, 7.341, 22.613], [8.284, 9.09, 20.606], [3.084, 0.34, 22.56], [5.384, 3.887, 17.126], [5.562, 2.091, 20.802], [9.701, 0.337, 21.091], [5.891, 0.341, 22.613], [3.034, 9.092, 20.603], [0.127, 7.324, 17.014], [5.164, 0.097, 15.04], [1.629, 3.831, 18.818], [2.809, 2.092, 18.481], [0.175, 3.817, 17.404], [7.035, 9.09, 22.19], [1.599, 7.3, 18.548], [8.006, 2.052, 18.425], [4.45, 7.341, 21.086], [6.557, 5.694, 16.878], [2.666, 9.07, 18.489], [5.579, 3.612, 15.081], [4.709, 7.658, 15.163], [5.562, 5.59, 20.801], [3.034, 2.092, 20.604], [0.642, 0.338, 22.616], [3.034, 5.594, 20.604], [4.033, 9.16, 17.105], [8.332, 3.842, 22.565], [7.973, 5.626, 18.425], [1.787, 5.588, 22.191], [5.891, 3.842, 22.615], [0.312, 9.089, 20.803], [4.067, 5.515, 16.945], [7.036, 5.59, 22.191], [1.787, 2.088, 22.191], [1.294, 9.155, 16.897], [7.036, 2.09, 22.191], [0.642, 3.839, 22.619], [3.082, 3.841, 22.559], [4.133, 7.303, 18.921], [6.868, 7.335, 18.739], [8.283, 2.092, 20.607], [5.322, 7.38, 17.185], [1.349, 2.091, 16.96], [3.083, 7.341, 22.562], [9.699, 7.338, 21.091], [4.45, 3.842, 21.087], [4.164, 0.376, 18.973], [9.343, 5.497, 16.966], [6.909, 3.791, 18.53], [2.741, 5.568, 18.45], [0.311, 5.589, 20.804], [6.891, 0.347, 18.672], [6.683, 1.929, 16.715], [9.424, 7.325, 18.847], [0.311, 2.089, 20.806], [5.355, 0.267, 17.213], [4.168, 3.852, 18.945], [1.619, 0.344, 18.795], [0.643, 7.338, 22.616], [1.788, 9.087, 22.19], [9.699, 3.838, 21.092], [9.392, 2.086, 16.97], [8.332, 7.341, 22.566], [8.333, 0.339, 22.564], [9.432, 0.355, 18.969], [7.978, 9.048, 18.435], [4.451, 0.342, 21.088], [0.177, 0.338, 17.369], [5.562, 9.092, 20.8], [9.42, 3.813, 18.989], [8.283, 5.593, 20.606], [6.55, 9.038, 16.948], [9.343, 9.145, 16.957], [4.487, 9.163, 14.266], [7.044, 5.904, 14.144], [0.029, 7.092, 14.884], [2.904, 5.302, 14.375], [6.563, 2.117, 14.786], [4.18, 2.099, 17.036], [1.34, 5.456, 16.869], [4.384, 6.232, 11.55]]}, "structure_after_r2SCAN": {"cell_angstrom": [10.5, 10.5, 28.0], "elements": "Si Si O O Si O Si O O O O O Si O O O Si O O O O Si O O Si O O O O O Si O O O O O O Si O O Si O O O Si O O O O O O Si O Si O O O Si O Si Si O Si Si Si Si Si O Si O Si O O O O Hf O Hf O O Hf O O Hf Hf Hf O Hf Hf O Hf O O O O O O O O Hf Hf O O O Hf Hf O Hf O O O O O Hf O O Hf Hf O O O Hf O O O O O Hf O O O Hf Hf O O O O Hf Hf Hf O O O O O Ge Rb O Rb Ge O O O", "tags": "111011001010100101001111001110011000111011100111001000000111101000000110222122221111121121111222212122212212221121122211112111211122212211212121111111111", "positions_angstrom": [[10.109, 7.057, 12.92], [10.136, 4.453, 11.421], [9.142, 7.757, 10.142], [8.092, 8.083, 7.849], [0.191, 2.766, 9.142], [8.501, 7.157, 12.593], [3.524, 4.917, 7.874], [3.116, 3.634, 6.93], [1.925, 9.474, 10.577], [4.098, 6.416, 5.382], [4.318, 3.224, 11.483], [0.769, 2.7, 5.953], [1.376, 9.532, 12.119], [2.774, 8.664, 6.352], [2.64, 6.227, 7.515], [7.054, 0.624, 9.942], [5.498, 5.743, 6.014], [0.327, 4.158, 9.984], [1.29, 6.825, 5.426], [4.812, 10.078, 5.946], [4.219, 8.3, 10.024], [4.562, 4.631, 10.632], [0.262, 5.775, 12.09], [3.936, 0.451, 10.909], [6.309, 0.128, 6.14], [5.06, 5.32, 7.521], [6.592, 7.327, 10.768], [5.063, 8.513, 12.428], [3.463, 4.618, 9.453], [6.863, 2.955, 7.584], [2.055, 2.389, 6.909], [5.163, 2.116, 9.37], [2.49, 9.185, 13.245], [10.346, 6.828, 7.768], [1.585, 2.335, 8.467], [8.13, 5.674, 8.862], [0.719, 0.523, 12.411], [7.424, 0.522, 11.465], [6.012, 1.284, 12.194], [6.619, 6.899, 5.958], [10.18, 1.601, 11.807], [10.305, 1.598, 10.191], [7.711, 2.863, 9.671], [3.594, 10.123, 8.381], [2.75, 7.057, 6.121], [6.086, 4.753, 10.211], [8.54, 4.668, 11.244], [7.723, 9.477, 11.788], [6.418, 1.572, 5.381], [9.166, 7.465, 5.526], [8.635, 1.298, 12.2], [3.431, 10.082, 6.775], [10.021, 4.987, 6.016], [7.791, 7.989, 6.241], [2.642, 0.963, 6.411], [6.151, 4.342, 5.407], [6.517, 0.387, 7.725], [5.035, 7.514, 11.178], [0.214, 8.428, 12.297], [3.412, 9.718, 9.936], [4.859, 1.771, 10.916], [9.66, 3.036, 7.936], [7.634, 4.449, 9.862], [9.029, 7.041, 8.688], [10.364, 6.546, 6.156], [6.956, 3.012, 5.95], [6.589, 1.735, 8.611], [8.534, 3.008, 5.554], [9.867, 3.431, 6.362], [-0.03, 3.127, 12.347], [7.986, 7.97, 11.285], [7.341, 9.453, 5.688], [5.272, 6.812, 21.909], [7.665, 8.56, 19.902], [2.465, -0.189, 21.857], [4.759, 3.422, 16.484], [4.944, 1.561, 20.098], [9.082, -0.193, 20.387], [5.272, -0.188, 21.91], [2.415, 8.562, 19.9], [-0.396, 6.832, 16.463], [4.662, -0.22, 14.399], [1.042, 3.283, 18.142], [2.234, 1.569, 17.784], [-0.365, 3.291, 16.708], [6.416, 8.56, 21.487], [1.036, 6.804, 17.936], [7.519, 1.531, 17.758], [3.83, 6.811, 20.383], [5.992, 5.122, 16.168], [2.14, 8.575, 17.776], [4.876, 2.974, 14.3], [4.308, 7.067, 14.481], [4.944, 5.06, 20.097], [2.414, 1.562, 19.9], [0.023, -0.192, 21.913], [2.414, 5.064, 19.9], [3.485, 8.684, 16.263], [7.713, 3.312, 21.861], [7.428, 5.073, 17.725], [1.168, 5.058, 21.488], [5.272, 3.312, 21.911], [-0.307, 8.56, 20.1], [3.505, 5.027, 16.269], [6.417, 5.06, 21.488], [1.168, 1.559, 21.487], [0.774, 8.657, 16.252], [6.417, 1.56, 21.488], [0.022, 3.309, 21.915], [2.463, 3.311, 21.856], [3.552, 6.837, 18.183], [6.301, 6.787, 18.008], [7.664, 1.562, 19.903], [4.806, 6.832, 16.538], [0.86, 1.584, 16.232], [2.464, 6.811, 21.859], [9.08, 6.809, 20.388], [3.831, 3.312, 20.383], [3.562, -0.202, 18.258], [8.788, 4.985, 16.252], [6.312, 3.188, 17.755], [2.143, 5.057, 17.79], [-0.308, 5.059, 20.101], [6.327, -0.12, 17.999], [6.306, 1.22, 15.746], [8.809, 6.782, 18.176], [-0.308, 1.559, 20.102], [4.829, -0.268, 16.641], [3.575, 3.349, 18.208], [1.05, -0.146, 18.103], [0.024, 6.809, 21.912], [1.169, 8.558, 21.486], [9.08, 3.308, 20.388], [8.89, 1.576, 16.289], [7.714, 6.811, 21.862], [7.714, -0.19, 21.86], [8.851, -0.171, 18.242], [7.44, 8.521, 17.754], [3.832, -0.188, 20.384], [-0.354, -0.175, 16.671], [4.943, 8.562, 20.097], [8.811, 3.296, 18.257], [7.664, 5.063, 19.902], [5.998, 8.54, 16.271], [8.813, 8.602, 16.301], [4.04, 8.65, 13.848], [6.833, 5.169, 13.607], [-0.156, 6.767, 14.441], [2.452, 4.862, 13.757], [5.465, 1.374, 14.202], [3.749, 1.562, 16.38], [0.796, 4.929, 16.229], [4.356, 6.025, 11.499]]}, "run_times": ["melt and quench of 2 cells with the learned potential PET-MAD, 64 runs (153 atoms): 1,929 to 5,661 s each on 4 vCPUs (AMD EPYC, Intel Xeon).", "r²SCAN relaxation, 128 runs (153 atoms): 96 to 841 s each on 16 vCPUs (AMD EPYC, Intel Xeon).", "HSE06 single point, 4 runs (153 atoms): 446 to 728 s each on 16 vCPUs (AMD EPYC, Intel Xeon)."]}